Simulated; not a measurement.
{"formula": "BaPb4S5", "space_group": "Immm", "property": "band gap", "method": {"name": "HSE06, without phonons or spin–orbit coupling, but for the values that name the coupling", "program": "dft", "known_error": "In our tests on 56 compounds of Tl, Pb or Bi, HSE06 without spin–orbit coupling missed the measured gap by 0.5 eV on average, and was usually too wide."}, "notes": ["HSE06's band edges were sought on its k-mesh, at points where the ground state's bands lie at or near their edges, and where its own levels pointed to a narrower gap. So a place that symmetry doesn't fix is usually taken from those bands, and is only rough.", "The change that spin–orbit coupling makes to the gap is from HSE06 made self-consistent with it.", "In our tests on 16 gaps under 4 eV, HSE06 with the coupling was 0.2 eV narrower than measured on average, and it can be 1 eV narrower in an ionic crystal.", "Coordinates of k are in the reciprocal axes of the conventional cell."], "structure": {"cell": {"a": 4.258, "b": 6.04, "c": 21.368}, "sites": [["Ba", "2a", 0, 0, 0], ["Pb", "4i", 0, 0, 0.2023], ["Pb", "4i", 0, 0, 0.3978], ["S", "2d", 0.5, 0, 0.5], ["S", "4j", 0.5, 0, 0.107], ["S", "4j", 0.5, 0, 0.3023]], "relaxed_in": "r²SCAN+rVV10", "starting_structure": "a calculated one from the Alexandria database"}, "values": {"band_gap_eV": 1.57, "gap_type": "indirect, but nearly direct", "valence_top_at": "zone-boundary point k = (0.5, 0.5, 0.5)", "conduction_bottom_at": "near k = (0, 0.53, 0)", "least_direct_gap_eV": 1.6, "least_direct_gap_at": "near k = (0, 0.48, 0)", "band_gap_with_spin_orbit_eV": 0.97, "gap_type_with_spin_orbit": "direct, or nearly so", "least_direct_gap_with_spin_orbit_eV": 0.97}, "ground_state": {"method": "r²SCAN+rVV10", "program": "dft", "energy_above_hull_meV_per_atom": 10, "band_gap_eV": 1.3, "band_gap_with_spin_orbit_eV": 0.72, "magnetic_order": "none"}, "run_times": {"this_property": ["HSE06 single point with band energies, 2 runs (10 atoms): 13 s (15 k-points, bands at 4 k-points) and 30 s (64 k-points, bands at 6 k-points) on 16 vCPUs (Intel Xeon).", "HSE06+SOC single point with band energies (10 atoms, 15 k-points, bands at 4 k-points): 54 s on 16 vCPUs (Intel Xeon).", "Together these used 26 vCPU-minutes."]}}